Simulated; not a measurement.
{"formula": "Ag2TiSiO5", "space_group": "P4/nmm", "property": "lattice thermal conductivity", "of": {"temperature_K": 300}, "method": {"name": "the phonons' Boltzmann equation with three-phonon, four-phonon and isotope scattering, and wave-like tunnelling between branches, on forces from r²SCAN", "program": "The DFT code, phono3py 4.13 and FourPhonon 1.3, with our own scripts for the force constants", "known_error": "In our tests near 300 K, some in PBEsol, crystals that were too anharmonic for this method or had imaginary modes came out at 0.3 to 4 times the measured value."}, "notes": ["The crystal is taken as perfectly ordered, and any mixing of its elements on one kind of site, as in a solid solution, would usually lower the conductivity, and greatly if their masses differ widely.", "Wavevectors q are in the reciprocal axes of the conventional cell.", "The remaining notes are on the crystal's structure and ground state.", "r²SCAN puts Cu's and Ag's filled d levels too high, so such a compound's gap is typically 0.8 to 1.5 eV too narrow, and can close."], "caution": "Some of these results are doubtful; see the notes after them.", "values": {"conductivity_W_per_m_K": null}, "structure": {"origin_choice": 2, "cell": {"a": 6.473, "c": 5.462}, "sites": [["Ag", "4d", 0, 0, 0], ["Ti", "2c", 0.25, 0.25, 0.437], ["Si", "2b", 0.75, 0.25, 0.5], ["O", "2c", 0.25, 0.25, 0.7475], ["O", "8i", 0.25, 0.5427, 0.3303]], "relaxed_in": "r²SCAN", "starting_structure": "a calculated one from the Alexandria database"}, "ground_state": {"method": "r²SCAN", "program": "dft", "energy_above_hull_meV_per_atom": 37, "magnetic_order": "none"}, "notes_on_the_results": {"notes": ["The conductivity isn't settled, since at 300 K the calculated widths of its phonons are on average 28.3% of their frequencies, counting none as over 100%, and we trust this perturbation theory only up to 8%. Without four-phonon scattering, whose calculated rates are unsure once they are so high, the mean width would be 13.9%. The fitted force constants give no imaginary phonon.", "The solution itself came to 1.28 W/(m K), as a mean over directions. That and the figures below may be far off, and count as no values. In our tests, crystals that were too anharmonic mostly came out at 0.4 to 0.9 times their measured conductivities, but CuI at 4 times. The force constants were fitted to the forces in 66 randomly displaced supercells, with Born charges found by perturbation theory with r²SCAN.", "By direction, the solution came to 1.62 W/(m K) in the plane of a and b, and 0.60 along c.", "The heat capacity is 2.44 MJ/(m³ K). In displacements as large as classical thermal motion's, the cubic forces are 16% of the harmonic ones. The strongest bonds set that figure, which says little of a loosely held atom. Over all the modes, most of which carry little heat, the phonons' widths are on average 28.3% of their frequencies, and would be 13.9% without four-phonon scattering. Four-phonon collisions make 25% of the scattering of those that carry the heat.", "Half of the heat is carried by phonons below 313 cm⁻¹, and nine tenths below 499, in a spectrum that reaches 1007 and whose widest gap runs from 628 to 821. Half is carried by free paths of over 0.80 nm, in modes that hold 9.9% of the heat capacity. Half is carried by phonons that are faster than 2.7 km/s, and half by those that live longer than 0.32 ps. These medians follow whichever modes still carry the heat, so more scattering can raise them. Those figures are of the mean over directions. In the worst one, half of the heat is carried by modes that hold 3.5% of the heat capacity, and the carriers' velocities have a median component that way of 1.4 km/s, and their lifetimes a median of 0.26 ps. In the best, those are 5.2%, 2.3 km/s and 0.33 ps.", "By frequency, 44% of the heat is carried below 300 cm⁻¹, and from there, in steps of 100 cm⁻¹, the shares are 27, 19 and 6%, with 4% above 600. By branch, counted from the lowest at each wavevector, the first 6 carry 1, 1, 1, 1, 0 and 0%, and the other 48 together 96%.", "These are the 8 modes with the largest shares of the heat on this mesh of 441 wavevectors, each with its number of equivalent wavevectors, its frequency, speed and lifetime, and their joint share: branch 28 at q = (3/7, 1/7, 1/9), ×16, 314 cm⁻¹, 4.8 km/s, 0.51 ps, 1.1%; branch 29 at q = (3/7, 0, 1/9), ×8, 323 cm⁻¹, 5.4 km/s, 0.74 ps, 1.0%; branch 28 at q = (3/7, 1/7, 2/9), ×16, 313 cm⁻¹, 4.6 km/s, 0.50 ps, 1.0%; branch 29 at q = (3/7, 0, 2/9), ×8, 320 cm⁻¹, 5.3 km/s, 0.68 ps, 0.9%; branch 28 at q = (3/7, 2/7, 1/3), ×16, 305 cm⁻¹, 4.5 km/s, 0.43 ps, 0.8%; branch 36 at q = (1/7, 0, 1/9), ×8, 430 cm⁻¹, 8.8 km/s, 0.26 ps, 0.8%; branch 27 at q = (2/7, 1/7, 1/9), ×16, 276 cm⁻¹, 4.5 km/s, 0.40 ps, 0.8%; branch 27 at q = (2/7, 1/7, 2/9), ×16, 275 cm⁻¹, 4.5 km/s, 0.37 ps, 0.8%. The modes nearest Γ also stand for the longer waves that the mesh misses, so their shares, and those of the lowest frequencies, depend on the mesh. The four-phonon rates are sampled at random, so the lifetime and share of a mode that is scattered mostly that way can be far off.", "It would be 25% higher without four-phonon scattering, 1% higher with one isotope of each element, and the same by relaxation times, which treat every collision as resisting the flow. Tunnelling between modes gives 49% of it, or 0.62 W/(m K), which is left out of the shares of the heat above. In grains of 100 nm, whose walls scatter every phonon, it is 1.27 W/(m K), or 99% as much. That includes 0.62 W/(m K) of tunnelling, which was calculated again with the walls' scattering added to the modes' widths. Of the heat in those grains, tunnelling aside, half is carried below 312 cm⁻¹ and nine tenths below 499, and the lowest three branches carry 2%. With tunnelling, the conductivity within such a grain is 1.61 W/(m K) along a, 1.61 along b and 0.59 along c. Tunnelling isn't calculated again for the mean values without four-phonon scattering and with one isotope of each element, but is held at 0.62 W/(m K).", "By the fitted force constants, the lowest optical mode at Γ is 8 cm⁻¹, with 100% of its kinetic energy on Ag; and the lowest mode of the waves that double the cell, at Z, is 3 cm⁻¹, with 100% of its kinetic energy on Ag. Under 40 cm⁻¹ the fit can be off by tens of cm⁻¹, and can hide a weak instability. A mode can be low because its atoms are heavy, so these shares needn't show which atom is held most loosely.", "At 300 K its phonons are strongly damped. Heat then also shifts their frequencies, which is left out, and can change the value by a third or more. The widths and the four-phonon share may be too high, and the conductivity too low, since the crystal has stiff bonds, with phonons up to 1007 cm⁻¹, and where such bonds swing, as in a molecular ion, this method can overstate four-phonon scattering.", "In its harmonic spectrum, by frozen waves, a mode at Γ or on the zone's boundary is too soft, beside the calculation's noise, to be sure of its frequency or that it's real."]}, "run_times": {"this_property": ["Drawing of randomly displaced supercells: 2 s on 4 vCPUs (Intel Xeon).", "r²SCAN single point, 70 runs: from 5 s (54 atoms, 2×2×2 k-mesh) to 62 s (90 atoms, 18 k-points) on 16 vCPUs, summing to 24 min.", "r²SCAN DFPT permittivity and Born charges with their ground state (18 atoms, 72 k-points, further k-points of its own for the field's response): 21 s on 16 vCPUs (AMD EPYC).", "phono3py and FourPhonon, phonon Boltzmann transport with three-phonon scattering and randomly sampled four-phonon processes, after a fit of force constants to given forces (18 atoms, 441 three-phonon q-points): 2.2 min on 16 vCPUs (AMD EPYC).", "Together these used 7.1 vCPU-hours."]}}